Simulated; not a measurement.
{"material": "amorphous SiO₂/largely crystalline HfO₂ with an oxide layer of 50% Ge and 50% La", "family": "dipole layers between amorphous silica and largely crystalline hafnia", "design": {"dopant": "Ge", "codopant": "La", "share": 50}, "added_cations_1e14_per_cm2": {"Ge": 3.63, "La": 3.63}, "method": "Learned potentials made this structure. NEP89 quenched the two films, and PET-MAD relaxed them, and then, with every mass set to 25 u, melted the middle of the stack at 5000 K, held it at 3200 K for 4.5 ps, cooled it to 1400 K in 9 ps and then to 100 K, and relaxed it. r²SCAN at 500 eV (PAW, Γ point, dipole correction) then relaxed it for up to 12 steps, towards 0.12 eV/Å. Atoms tagged 0 stayed where the potentials put them, and those tagged 2 moved as one body. The undoped stacks' and crystalline oxides' values were calculated beforehand in the DFT code, with the same PAW files. A threshold shift is the vacuum step of a blank, which is the same stack with a layer of HfO₂, less this stack's.", "check_against_measurements": "This method missed its check: for six elements, differences between mean shifts were 0.32 V off, where 0.25 was allowed and predicting no change gives 0.44. That supports a large change's direction, and not its size. The other quantities are unchecked. No measured shift was compared for Ge.", "limits": "There is no silicon channel, gate metal or fixed charge, and the layer was put at the interface by hand. The potentials have no explicit long-range electrostatics. PET-MAD's energies favour large dipoles more than r²SCAN's do, so it probably exaggerates differences between layers. The slab's free faces can set its gap. The melt's height is fixed by an assumed volume for each oxide, which the added thickness mostly repeats.", "note": "This is one small glass. Its step scatters from glass to glass by 0.6 to 1.2 V, depending on the layer, so only the mean of many is a prediction. A state's shares are as the DFT code divides it among the atoms, and another division would give other shares.", "zero_of_the_shifts": "The blank only adds HfO₂ to HfO₂, which should shift nothing, yet its vacuum step lies 0.26 ± 0.05 V from that of the stack with no layer, for an unknown cause. So the zero of these shifts is unsure by about that much, and those from the blank were mostly more negative than the measured ones.", "threshold_shift_of_all_cells_V": {"mean": -0.325, "standard_error": 0.071, "cells": 128, "mean_from_the_stack_with_no_layer": -0.06}, "r2SCAN": {"vacuum_step_hafnia_less_silica_eV": -0.998, "slab_gap_eV": 4.486, "highest_filled_state_shares": {"O": 0.95, "Si": 0.01, "Hf": 0.02, "Ge": 0.01, "La": 0.01}, "lowest_empty_state_shares": {"O": 0.39, "Si": 0.01, "Hf": 0.55, "Ge": 0.02, "La": 0.04}, "threshold_shift_V": -0.561, "largest_force_left_eV_per_angstrom": 0.112, "dopants": {"Ge": {"effective_coordination_number": 4.46, "oxygen_bond_angstrom": 1.8, "share_of_its_oxygens_on_Si": 0.56, "share_of_its_oxygens_on_Hf": 0.5}, "La": {"effective_coordination_number": 4.99, "oxygen_bond_angstrom": 2.43, "share_of_its_oxygens_on_Si": 0.43, "share_of_its_oxygens_on_Hf": 0.52}}, "Si_O_Si_bridges": 40, "oxygens_on_one_Si": 16, "O_O_bonds": 0}, "structure_from_the_learned_potentials": {"cell_angstrom": [10.5, 10.5, 29.0], "elements": "O O Si O O O O Si Si O O Si O O O Si O O Si Si Si O O Si O O O Si O O Si Si O O O O O Si Si O O O Si Si O O Si O O Si O O O O O O O O O Si O Si Si O O O O Si Si O O Si O Hf O Hf O Hf Hf O O Hf Hf O O O O Hf O O O O O O O Hf O Hf O Hf O Hf O O Hf O O Hf O O O Hf O Hf O O O O O Hf O O O Hf O O O O Hf Hf O Hf Hf Hf O O O Hf O O O O O Hf O O O Ge La O O O O O O Ge Ge O Ge O O La La O O La", "tags": "0111010001010011100100100000110011000100101011101110101000011010111101111122111211212222112221121111121221112222222211111211121212211212222112221111111111111111111111", "positions_angstrom": [[2.293, 9.936, 7.047], [7.806, 0.79, 9.87], [2.812, 5.707, 12.23], [9.236, 6.426, 15.085], [10.026, 10.475, 7.252], [8.037, 7.19, 9.657], [7.614, 9.796, 5.944], [3.198, 8.731, 6.453], [0.568, 2.601, 8.52], [6.205, 3.442, 12.406], [9.346, 1.275, 5.155], [5.546, 10.12, 12.09], [1.461, 1.271, 8.528], [9.196, 4.045, 5.287], [4.819, 6.138, 15.464], [6.727, 6.218, 9.551], [5.448, 6.842, 10.337], [6.15, 9.936, 8.099], [1.002, 10.329, 7.947], [6.175, 6.49, 16.272], [3.392, 6.002, 7.329], [3.493, 7.612, 7.606], [5.705, 6.57, 17.853], [0.441, 7.893, 5.652], [5.853, 1.203, 6.137], [0.282, 7.858, 7.294], [1.754, 5.787, 7.396], [6.083, 5.442, 6.594], [6.466, 6.086, 12.656], [5.41, 0.1, 10.538], [0.398, 6.431, 8.104], [9.341, 2.633, 6.076], [7.113, 4.798, 10.232], [4.112, 3.331, 10.496], [2.081, 8.043, 5.381], [0.166, 2.857, 6.978], [4.703, 9.292, 5.971], [3.063, 4.264, 9.645], [6.062, 10.117, 6.483], [10.09, 9.16, 5.071], [4.255, 1.944, 12.736], [6.029, 2.026, 8.598], [8.547, 4.978, 15.228], [9.2, 10.286, 5.847], [0.804, 9.574, 9.505], [1.625, 3.644, 9.204], [0.17, 9.76, 11.026], [9.614, 5.577, 7.509], [8.467, 2.838, 11.652], [4.604, 3.335, 12.061], [9.711, 2.63, 9.373], [6.267, 6.156, 8.038], [3.699, 4.439, 12.811], [4.55, 5.86, 6.128], [6.051, 8.539, 12.212], [10.116, 6.56, 5.141], [7.469, 5.895, 5.821], [5.995, 3.833, 6.598], [8.076, 2.392, 7.056], [6.32, 0.571, 9.281], [3.841, 6.976, 12.446], [9.087, 5.544, 5.932], [8.924, 1.786, 10.489], [3.85, 4.76, 8.299], [9.657, 8.445, 11.264], [7.093, 5.14, 15.97], [2.718, 5.52, 10.605], [9.357, 6.981, 10.576], [6.465, 2.39, 7.08], [1.817, 1.377, 14.062], [0.157, 6.556, 9.686], [5.363, 7.062, 11.933], [6.397, 9.767, 20.254], [8.038, 0.548, 19.623], [4.616, 0.507, 21.919], [8.108, 1.769, 23.498], [2.405, 4.718, 15.568], [1.19, 5.968, 19.791], [2.567, 3.184, 18.624], [6.354, 2.92, 23.927], [3.999, 4.665, 17.893], [6.491, 8.4, 18.667], [9.854, 4.354, 22.396], [2.956, 1.801, 20.111], [4.615, 5.756, 21.914], [9.861, 0.478, 23.872], [1.104, 0.512, 21.915], [4.61, 7.016, 23.495], [0.659, 2.438, 19.326], [6.72, 0.419, 12.876], [9.864, 8.169, 23.925], [8.111, 8.485, 22.112], [4.613, 8.483, 22.107], [9.578, 3.965, 15.981], [6.986, 7.838, 15.956], [4.609, 1.769, 23.498], [6.224, 1.619, 19.343], [4.708, 5.748, 19.737], [6.999, 2.21, 15.384], [4.536, 0.57, 19.643], [8.729, 1.888, 18.3], [1.106, 1.769, 23.497], [2.833, 7.268, 16.977], [1.105, 3.236, 22.106], [1.107, 7.02, 23.492], [3.091, 7.015, 19.82], [2.874, 4.541, 20.244], [9.942, 3.484, 18.001], [6.364, 0.478, 23.87], [4.608, 3.23, 22.103], [2.857, 5.727, 23.857], [9.861, 9.606, 22.399], [8.104, 5.762, 21.915], [2.856, 4.35, 22.393], [8.105, 3.235, 22.108], [1.099, 5.76, 21.912], [3.839, 1.712, 17.816], [7.918, 9.762, 18.089], [0.741, 7.656, 18.804], [7.726, 2.01, 13.629], [6.243, 7.076, 20.18], [2.858, 8.167, 23.923], [1.13, 4.766, 18.227], [2.303, 0.86, 16.417], [8.302, 4.24, 13.735], [6.359, 5.727, 23.871], [9.868, 10.213, 20.204], [6.358, 8.168, 23.929], [2.671, 8.483, 18.529], [6.364, 9.602, 22.401], [8.116, 0.511, 21.917], [1.181, 0.608, 19.886], [7.945, 5.714, 19.769], [6.357, 4.354, 22.398], [8.311, 7.259, 18.565], [9.856, 2.92, 23.925], [2.858, 0.477, 23.866], [8.11, 7.016, 23.499], [2.857, 2.918, 23.923], [6.263, 4.497, 20.2], [9.34, 9.382, 14.492], [1.11, 8.486, 22.101], [9.854, 5.728, 23.867], [2.861, 9.602, 22.398], [8.175, 4.424, 18.266], [1.673, 10.267, 18.051], [1.352, 2.522, 16.863], [0.191, 0.018, 14.046], [6.442, 2.922, 17.416], [2.798, 9.75, 20.29], [8.962, 5.986, 11.814], [9.937, 0.698, 11.112], [1.405, 5.617, 12.943], [4.057, 9.931, 12.738], [0.949, 10.056, 15.604], [7.57, 4.656, 11.968], [3.454, 0.759, 13.696], [0.918, 9.812, 12.505], [3.429, 5.723, 16.464], [4.604, 9.361, 18.378], [9.86, 4.965, 20.209], [9.59, 8.424, 16.966], [0.949, 3.788, 14.299], [9.661, 1.487, 13.938], [3.965, 0.584, 15.333], [8.116, 7.872, 13.574]]}, "structure_after_r2SCAN": {"cell_angstrom": [10.5, 10.5, 29.0], "elements": "O O Si O O O O Si Si O O Si O O O Si O O Si Si Si O O Si O O O Si O O Si Si O O O O O Si Si O O O Si Si O O Si O O Si O O O O O O O O O Si O Si Si O O O O Si Si O O Si O Hf O Hf O Hf Hf O O Hf Hf O O O O Hf O O O O O O O Hf O Hf O Hf O Hf O O Hf O O Hf O O O Hf O Hf O O O O O Hf O O O Hf O O O O Hf Hf O Hf Hf Hf O O O Hf O O O O O Hf O O O Ge La O O O O O O Ge Ge O Ge O O La La O O La", "tags": "0111010001010011100100100000110011000100101011101110101000011010111101111122111211212222112221121111121221112222222211111211121212211212222112221111111111111111111111", "positions_angstrom": [[2.293, 9.936, 7.047], [7.835, 0.752, 9.809], [2.829, 5.708, 12.197], [9.25, 6.448, 14.974], [10.026, 10.475, 7.252], [8.043, 7.189, 9.635], [7.614, 9.796, 5.944], [3.198, 8.731, 6.453], [0.568, 2.601, 8.52], [6.206, 3.443, 12.347], [9.346, 1.275, 5.155], [5.565, 10.095, 12.036], [1.461, 1.271, 8.528], [9.196, 4.045, 5.287], [4.817, 6.105, 15.224], [6.745, 6.203, 9.54], [5.446, 6.796, 10.311], [6.15, 9.936, 8.099], [1.002, 10.329, 7.947], [6.156, 6.497, 16.035], [3.392, 6.002, 7.329], [3.493, 7.612, 7.606], [5.692, 6.592, 17.613], [0.441, 7.893, 5.652], [5.853, 1.203, 6.137], [0.282, 7.858, 7.294], [1.754, 5.787, 7.396], [6.083, 5.442, 6.594], [6.486, 6.077, 12.613], [5.422, 0.115, 10.507], [0.398, 6.431, 8.104], [9.341, 2.633, 6.076], [7.144, 4.776, 10.187], [4.094, 3.304, 10.45], [2.081, 8.043, 5.381], [0.166, 2.857, 6.978], [4.703, 9.292, 5.971], [3.056, 4.262, 9.632], [6.062, 10.117, 6.483], [10.09, 9.16, 5.071], [4.299, 1.905, 12.654], [6.029, 2.026, 8.598], [8.568, 4.999, 15.099], [9.2, 10.286, 5.847], [0.829, 9.548, 9.463], [1.613, 3.65, 9.202], [0.189, 9.744, 10.968], [9.614, 5.577, 7.509], [8.453, 2.803, 11.59], [4.612, 3.316, 12.005], [9.705, 2.636, 9.349], [6.267, 6.156, 8.038], [3.694, 4.414, 12.743], [4.55, 5.86, 6.128], [6.065, 8.518, 12.125], [10.116, 6.56, 5.141], [7.469, 5.895, 5.821], [5.995, 3.833, 6.598], [8.076, 2.392, 7.056], [6.333, 0.573, 9.263], [3.855, 6.971, 12.42], [9.087, 5.544, 5.932], [8.929, 1.761, 10.442], [3.85, 4.76, 8.299], [9.662, 8.449, 11.21], [7.097, 5.158, 15.792], [2.727, 5.531, 10.573], [9.367, 6.973, 10.547], [6.465, 2.39, 7.08], [1.852, 1.371, 13.936], [0.178, 6.552, 9.68], [5.372, 7.041, 11.9], [6.403, 9.758, 20.01], [8.038, 0.543, 19.398], [4.624, 0.508, 21.673], [8.116, 1.77, 23.252], [2.492, 4.555, 15.425], [1.216, 5.969, 19.555], [2.571, 3.18, 18.421], [6.362, 2.921, 23.68], [4.058, 4.642, 17.689], [6.502, 8.414, 18.414], [9.862, 4.356, 22.149], [2.96, 1.793, 19.898], [4.623, 5.758, 21.667], [9.869, 0.479, 23.626], [1.112, 0.513, 21.668], [4.618, 7.017, 23.249], [0.679, 2.441, 19.147], [6.745, 0.373, 12.832], [9.871, 8.171, 23.678], [8.119, 8.486, 21.865], [4.621, 8.485, 21.86], [9.603, 3.976, 15.823], [6.941, 7.852, 15.699], [4.617, 1.77, 23.252], [6.218, 1.617, 19.15], [4.73, 5.762, 19.502], [7.034, 2.227, 15.28], [4.535, 0.562, 19.414], [8.731, 1.91, 18.133], [1.113, 1.771, 23.25], [2.834, 7.208, 16.745], [1.113, 3.237, 21.859], [1.115, 7.021, 23.245], [3.113, 7.018, 19.577], [2.88, 4.547, 20.01], [9.958, 3.478, 17.833], [6.372, 0.48, 23.623], [4.616, 3.232, 21.857], [2.865, 5.728, 23.611], [9.869, 9.608, 22.152], [8.111, 5.763, 21.668], [2.864, 4.351, 22.146], [8.113, 3.236, 21.861], [1.107, 5.761, 21.665], [3.836, 1.713, 17.61], [7.918, 9.785, 17.847], [0.77, 7.66, 18.57], [7.753, 1.984, 13.552], [6.259, 7.086, 19.933], [2.866, 8.168, 23.677], [1.157, 4.768, 17.998], [2.32, 0.859, 16.245], [8.331, 4.228, 13.627], [6.366, 5.728, 23.625], [9.873, 10.196, 19.957], [6.366, 8.17, 23.682], [2.71, 8.462, 18.275], [6.372, 9.603, 22.154], [8.124, 0.513, 21.67], [1.182, 0.595, 19.652], [7.956, 5.734, 19.529], [6.364, 4.355, 22.151], [8.319, 7.276, 18.326], [9.864, 2.922, 23.678], [2.866, 0.479, 23.619], [8.118, 7.018, 23.253], [2.865, 2.92, 23.677], [6.279, 4.501, 19.941], [9.337, 9.424, 14.38], [1.118, 8.488, 21.855], [9.862, 5.729, 23.621], [2.869, 9.604, 22.152], [8.192, 4.449, 18.04], [1.676, 10.237, 17.835], [1.299, 2.476, 16.689], [0.212, 0.016, 13.93], [6.409, 2.982, 17.282], [2.81, 9.741, 20.047], [8.981, 5.968, 11.763], [9.959, 0.682, 11.053], [1.421, 5.641, 12.905], [4.062, 9.889, 12.631], [0.995, 10.006, 15.442], [7.578, 4.644, 11.926], [3.47, 0.716, 13.578], [0.965, 9.801, 12.419], [3.457, 5.668, 16.253], [4.611, 9.368, 18.123], [9.877, 4.968, 19.958], [9.664, 8.463, 16.796], [0.944, 3.748, 14.159], [9.703, 1.501, 13.846], [3.996, 0.502, 15.198], [8.129, 7.905, 13.454]]}, "run_times": ["melt and quench of 2 cells with the learned potential PET-MAD, 64 runs (166 atoms): 2,904 to 7,029 s each on 4 vCPUs (AMD EPYC, Intel Xeon).", "r²SCAN relaxation, 128 runs (166 atoms): 100 to 1,535 s each on 16 vCPUs (AMD EPYC, Intel Xeon).", "HSE06 single point, 4 runs (166 atoms): 404 to 807 s each on 16 vCPUs (AMD EPYC, Intel Xeon)."]}